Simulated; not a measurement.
{"material": "Rh(001) on LiYF₄(101) (scheelite structure)", "family": "metal films on oxides and halides", "design": {"metal": "Rh(001)", "substrate": "LiYF4(101)"}, "interface": "Rh(001) on LiYF₄(101) (scheelite structure)", "metal_structure": "fcc", "model": "A clean film on a clean face, at 0 K. It is strained to a common cell with at least six of its atoms to a layer, and never to a smaller one or a multiple of that, even where the two lattices match, so it usually meets the face at many different sites. The work of adhesion is the work to part them, or twice the metal's surface energy if that is less. The contact angle follows from it by the Young–Dupré equation.", "method": "r²SCAN+rVV10 with PAW at 450 eV, in the DFT code. The learned potential PET-MAD searched for the face's reconstruction and the film's placing, and DFT relaxed the lowest that it found, with the ceramic's lower half held and the film's outer layers rigid. There is no dipole correction. Each material's crystal and surface energy, and an insulator's band edges, were calculated once beforehand, and aren't among this design's timed runs.", "check_against_measurements": {"summary": "The work of adhesion was compared with published wetting, mostly read at second hand (Harding 1970, Ogino 1973, Li 1992, Gladkikh 2015, and others). Nearly all is of liquid drops, whose works were divided by 0.78, the median ratio of the liquids' measured tensions to the calculated surface energies. On 46 pairs, changes were 0.73 J/m² off, against 0.84 for predicting none, but changes of substrate alone were no better than predicting none, and Fe, Co and Ni on silica came out about 1 J/m² too low. So the least change is supported only for a change of metal. A single contact angle, fitted to all pairs, does better, at 0.60. Pairs that reacted in the laboratory were left out, though some are allowed here, such as Ti on MgO. The angle was not scored, and the height and the barrier are unchecked. Three pairs that were found later, on Y₂O₃ and BaTiO₃, were missed by 0.4 to 0.6 J/m², and leave those figures nearly as they are. Only 16 of the listed crystals were compared, so the rest are unchecked, as are films of Sb, Bi and compounds.", "properties": {"work of adhesion": {"bar": "missed, with an error in a change of 0.73 J/m² where at most 0.45 was allowed, and 73% of signs right where 80% were needed", "least_change_taken_as_resolved": "0.8 J/m²"}}, "failed": {"a work of adhesion's change between two substrates": "an error in a change of 0.68 J/m², against a bar of 0.45 and 0.60 for predicting no change"}}, "known_limit": "The work to part is the strained film's, while the metal's surface energy is the unstrained one. The contact angle, the cap on the work of adhesion and any interface energy therefore mix the two, and may be biased where the strain changes the film's area by over 5%, as it does in this cell. The size of that bias wasn't calculated.", "work_of_adhesion_J_per_m2": 0.6, "work_to_part_J_per_m2": 0.6, "work_to_part_before_sides_relax_J_per_m2": 0.71, "work_to_part_by_PET_MAD_J_per_m2": 0.27, "given_back_as_sides_relax_J_per_m2": {"film": 0.01, "ceramic": 0.09}, "contact_angle_degrees": 144, "metal_surface_energy_J_per_m2": 3.08, "ceramic_surface_energy_mean_of_both_faces_J_per_m2": 0.81, "first_layer_above_highest_ceramic_atom_angstrom": 2.14, "first_layer_to_nearest_ceramic_atom": {"Rh–F": {"least_angstrom": 2.16, "mean_angstrom": 3.0, "film_atoms": 14, "film_atoms_near_the_least": 3, "near_means_within_angstrom": 0.35}, "Rh–Li": {"least_angstrom": 2.77, "mean_angstrom": 3.24, "film_atoms": 14, "film_atoms_near_the_least": 7, "near_means_within_angstrom": 0.35}, "Rh–Y": {"least_angstrom": 3.72, "mean_angstrom": 4.1, "film_atoms": 14, "film_atoms_near_the_least": 8, "near_means_within_angstrom": 0.35}}, "in_the_top_angstrom_of_a_cell_of_the_bare_face": "2 F and 1 Li", "area_angstrom2": 91.4, "film_principal_strains": [-0.0416, -0.0512], "angle_as_laid_between_film_shortest_in_plane_bond_and_face_shortest_repeat_degrees": 0.0, "k_mesh": [5, 2, 1], "electron_barrier_with_HSE06_edges_eV": 4.65, "ceramic_HSE06_gap_on_its_mesh_eV": 10.41, "barrier_range_over_the_middle_atoms_eV": 0.42, "barrier_definition": "The bulk's HSE06 conduction edge, lined up on the electrostatic potential at the slab's middle atoms, less the slab's r²SCAN+rVV10 Fermi level. The range is the span of those atoms' line-ups. That span is between single sites of a thin, relaxed slab, and isn't the mean's error. In 173 test designs the innermost atoms alone moved the mean by at most about 0.25 eV.", "bulk_HSE06_and_r2SCAN_edges_seconds_on_16_CPUs": 134, "crystals": ["LiYF₄ is indexed in I41/a, with a = 5.135 Å, c = 10.692 Å, as DFT relaxed it. It started from the Crystallography Open Database's entry 2001129, which PET-MAD relaxed first."], "structure_relaxed_by_PET_MAD": {"cell_angstrom": [[2.04, 4.712, 0.0], [-15.307, 9.424, 0.0], [0.0, 0.0, 27.617]], "elements": ["F", "F", "F", "Li", "Li", "Li", "F", "F", "F", "F", "F", "F", "F", "F", "F", "Y", "Y", "Y", "Y", "Y", "Y", "F", "F", "F", "F", "F", "F", "F", "F", "F", "Li", "Li", "Li", "F", "F", "F", "F", "F", "F", "Li", "Li", "Li", "F", "F", "F", "F", "F", "F", "F", "F", "F", "Y", "Y", "Y", "Y", "Y", "Y", "F", "F", "F", "F", "F", "F", "F", "F", "F", "Li", "Li", "Li", "F", "F", "F", "Rh", "Rh", "Rh", "Rh", "Rh", "Rh", "Rh", "Rh", "Rh", "Rh", "Rh", "Rh", "Rh", "Rh", "Rh", "Rh", "Rh", "Rh", "Rh", "Rh", "Rh", "Rh", "Rh", "Rh", "Rh", "Rh", "Rh", "Rh", "Rh", "Rh", "Rh", "Rh", "Rh", "Rh", "Rh", "Rh", "Rh", "Rh", "Rh", "Rh", "Rh", "Rh", "Rh", "Rh", "Rh", "Rh", "Rh", "Rh", "Rh", "Rh", "Rh", "Rh", "Rh", "Rh", "Rh", "Rh"], "positions_angstrom": [[1.098, 3.417, 5.5], [-5.364, 3.417, 5.5], [-9.787, 8.129, 5.5], [-3.86, 4.173, 6.134], [-8.283, 8.885, 6.134], [-12.706, 13.597, 6.134], [-0.86, 5.033, 6.428], [-7.322, 5.033, 6.428], [-11.745, 9.745, 6.428], [-2.581, 2.977, 6.702], [-7.004, 7.689, 6.702], [-11.426, 12.4, 6.702], [-3.488, 5.803, 6.956], [-7.91, 10.515, 6.956], [-14.373, 10.515, 6.956], [-0.335, 3.004, 7.017], [-4.758, 7.716, 7.017], [-11.22, 7.716, 7.017], [-1.54, 6.232, 8.127], [-8.002, 6.232, 8.127], [-12.425, 10.944, 8.127], [-4.878, 3.411, 8.118], [-9.301, 8.123, 8.118], [-13.724, 12.835, 8.118], [-1.309, 1.492, 8.408], [-5.731, 6.204, 8.408], [-10.154, 10.916, 8.408], [-1.004, 4.167, 8.845], [-5.426, 8.879, 8.845], [-11.889, 8.879, 8.845], [1.697, 4.86, 9.305], [-4.766, 4.86, 9.305], [-9.188, 9.572, 9.305], [-3.144, 5.722, 9.685], [-7.567, 10.433, 9.685], [-14.029, 10.433, 9.685], [-3.146, 2.558, 10.134], [-7.571, 7.288, 10.112], [-11.992, 12.026, 10.103], [-1.49, 3.369, 10.45], [-5.913, 8.079, 10.458], [-12.372, 8.097, 10.463], [1.203, 4.107, 10.969], [-5.258, 4.09, 10.988], [-9.634, 8.836, 11.018], [-0.559, 2.08, 11.454], [-5.0, 6.742, 11.428], [-9.401, 11.513, 11.455], [-1.353, 4.86, 11.611], [-7.807, 4.883, 11.584], [-12.166, 9.636, 11.542], [-2.718, 6.704, 11.651], [-9.157, 6.726, 11.646], [-13.556, 11.428, 11.638], [0.539, 5.234, 12.792], [-5.965, 5.232, 12.825], [-10.359, 9.972, 12.841], [-2.875, 2.32, 12.94], [-7.258, 7.086, 12.888], [-11.673, 11.792, 12.91], [-3.697, 5.233, 13.07], [-8.12, 10.044, 13.105], [-14.556, 9.993, 13.054], [1.194, 3.235, 13.42], [-3.408, 7.909, 13.419], [-9.719, 7.965, 13.47], [-2.655, 3.909, 13.773], [-7.237, 8.635, 13.831], [-13.717, 8.603, 13.908], [-1.003, 4.517, 14.186], [-7.633, 4.665, 14.181], [-12.02, 9.273, 14.108], [-1.617, 7.47, 16.32], [-0.645, 9.845, 16.349], [-2.972, 10.803, 16.256], [-5.259, 11.831, 16.315], [-7.58, 12.837, 16.237], [-9.955, 13.821, 16.274], [-12.3, 14.892, 16.296], [-14.632, 15.85, 16.272], [-3.949, 8.435, 16.286], [-6.328, 9.493, 16.295], [-8.662, 10.5, 16.241], [-8.933, 16.181, 16.27], [-11.229, 17.231, 16.271], [-13.586, 18.187, 16.275], [-0.982, 5.773, 18.25], [0.033, 8.132, 18.254], [-2.299, 9.144, 18.248], [-4.624, 10.142, 18.246], [-6.959, 11.172, 18.234], [-9.295, 12.17, 18.218], [-11.625, 13.184, 18.232], [-13.958, 14.194, 18.233], [-1.28, 11.505, 18.262], [-3.606, 12.502, 18.244], [-5.931, 13.53, 18.215], [-8.269, 14.518, 18.229], [-10.606, 15.538, 18.235], [-12.946, 16.563, 18.227], [-1.641, 7.46, 20.222], [-0.621, 9.816, 20.222], [-2.953, 10.825, 20.222], [-5.286, 11.835, 20.222], [-7.618, 12.845, 20.222], [-9.951, 13.854, 20.222], [-12.283, 14.864, 20.222], [-14.616, 15.874, 20.222], [-3.973, 8.469, 20.222], [-6.306, 9.479, 20.222], [-8.638, 10.489, 20.222], [-8.931, 16.21, 20.222], [-11.263, 17.22, 20.222], [-13.596, 18.23, 20.222], [-0.984, 5.777, 22.117], [0.035, 8.133, 22.117], [-2.297, 9.142, 22.117], [-4.63, 10.152, 22.117], [-6.962, 11.162, 22.117], [-9.294, 12.172, 22.117], [-11.627, 13.181, 22.117], [-13.959, 14.191, 22.117], [-1.277, 11.498, 22.117], [-3.61, 12.508, 22.117], [-5.942, 13.518, 22.117], [-8.275, 14.528, 22.117], [-10.607, 15.537, 22.117], [-12.94, 16.547, 22.117]]}, "structure_relaxed_by_DFT": {"cell_angstrom": [[2.04, 4.712, 0.0], [-15.307, 9.424, 0.0], [0.0, 0.0, 27.617]], "elements": ["F", "F", "F", "Li", "Li", "Li", "F", "F", "F", "F", "F", "F", "F", "F", "F", "Y", "Y", "Y", "Y", "Y", "Y", "F", "F", "F", "F", "F", "F", "F", "F", "F", "Li", "Li", "Li", "F", "F", "F", "F", "F", "F", "Li", "Li", "Li", "F", "F", "F", "F", "F", "F", "F", "F", "F", "Y", "Y", "Y", "Y", "Y", "Y", "F", "F", "F", "F", "F", "F", "F", "F", "F", "Li", "Li", "Li", "F", "F", "F", "Rh", "Rh", "Rh", "Rh", "Rh", "Rh", "Rh", "Rh", "Rh", "Rh", "Rh", "Rh", "Rh", "Rh", "Rh", "Rh", "Rh", "Rh", "Rh", "Rh", "Rh", "Rh", "Rh", "Rh", "Rh", "Rh", "Rh", "Rh", "Rh", "Rh", "Rh", "Rh", "Rh", "Rh", "Rh", "Rh", "Rh", "Rh", "Rh", "Rh", "Rh", "Rh", "Rh", "Rh", "Rh", "Rh", "Rh", "Rh", "Rh", "Rh", "Rh", "Rh", "Rh", "Rh", "Rh", "Rh"], "positions_angstrom": [[1.098, 3.417, 5.5], [-5.364, 3.417, 5.5], [-9.787, 8.129, 5.5], [-3.86, 4.173, 6.134], [-8.283, 8.885, 6.134], [-12.706, 13.597, 6.134], [-0.86, 5.033, 6.428], [-7.322, 5.033, 6.428], [-11.745, 9.745, 6.428], [-2.581, 2.977, 6.702], [-7.004, 7.689, 6.702], [-11.426, 12.4, 6.702], [-3.488, 5.803, 6.956], [-7.91, 10.515, 6.956], [-14.373, 10.515, 6.956], [-0.335, 3.004, 7.017], [-4.758, 7.716, 7.017], [-11.22, 7.716, 7.017], [-1.54, 6.232, 8.127], [-8.002, 6.232, 8.127], [-12.425, 10.944, 8.127], [-4.878, 3.411, 8.118], [-9.301, 8.123, 8.118], [-13.724, 12.835, 8.118], [-1.309, 1.492, 8.408], [-5.731, 6.204, 8.408], [-10.154, 10.916, 8.408], [-1.004, 4.167, 8.845], [-5.426, 8.879, 8.845], [-11.889, 8.879, 8.845], [1.697, 4.86, 9.305], [-4.766, 4.86, 9.305], [-9.188, 9.572, 9.305], [-3.144, 5.722, 9.685], [-7.567, 10.433, 9.685], [-14.029, 10.433, 9.685], [-3.153, 2.565, 10.109], [-7.573, 7.293, 10.087], [-11.997, 12.02, 10.081], [-1.505, 3.381, 10.463], [-5.912, 8.075, 10.464], [-12.382, 8.089, 10.453], [1.205, 4.107, 10.951], [-5.272, 4.077, 10.964], [-9.674, 8.803, 10.947], [-0.562, 2.093, 11.444], [-5.005, 6.734, 11.407], [-9.404, 11.499, 11.401], [-1.336, 4.883, 11.572], [-7.793, 4.891, 11.546], [-12.202, 9.625, 11.503], [-2.72, 6.706, 11.651], [-9.15, 6.718, 11.637], [-13.566, 11.439, 11.633], [0.534, 5.241, 12.775], [-5.971, 5.233, 12.802], [-10.378, 9.953, 12.744], [-2.88, 2.327, 12.903], [-7.256, 7.09, 12.846], [-11.661, 11.788, 12.846], [-3.697, 5.199, 13.0], [-8.136, 9.996, 13.002], [-14.553, 9.989, 13.008], [1.218, 3.246, 13.402], [-3.43, 7.908, 13.398], [-9.73, 7.958, 13.414], [-2.707, 3.889, 13.8], [-7.3, 8.615, 13.827], [-13.719, 8.595, 13.854], [-1.009, 4.46, 14.142], [-7.682, 4.664, 14.142], [-12.01, 9.256, 14.065], [-1.603, 7.479, 16.307], [-0.639, 9.864, 16.333], [-2.959, 10.84, 16.278], [-5.252, 11.864, 16.318], [-7.587, 12.854, 16.254], [-9.93, 13.886, 16.223], [-12.282, 14.892, 16.301], [-14.603, 15.891, 16.302], [-3.926, 8.465, 16.284], [-6.296, 9.524, 16.246], [-8.639, 10.51, 16.287], [-8.91, 16.24, 16.314], [-11.242, 17.239, 16.272], [-13.577, 18.244, 16.23], [-0.969, 5.798, 18.245], [0.05, 8.155, 18.242], [-2.285, 9.166, 18.242], [-4.61, 10.174, 18.242], [-6.946, 11.183, 18.229], [-9.277, 12.202, 18.227], [-11.613, 13.205, 18.222], [-13.949, 14.214, 18.225], [-1.266, 11.525, 18.258], [-3.592, 12.533, 18.237], [-5.922, 13.543, 18.216], [-8.257, 14.55, 18.23], [-10.594, 15.558, 18.228], [-12.929, 16.58, 18.231], [-1.626, 7.484, 20.226], [-0.606, 9.839, 20.226], [-2.939, 10.849, 20.226], [-5.271, 11.859, 20.226], [-7.604, 12.869, 20.226], [-9.936, 13.878, 20.226], [-12.268, 14.888, 20.226], [-14.601, 15.898, 20.226], [-3.958, 8.493, 20.226], [-6.291, 9.503, 20.226], [-8.624, 10.513, 20.226], [-8.916, 16.234, 20.226], [-11.249, 17.244, 20.226], [-13.581, 18.254, 20.226], [-0.97, 5.801, 22.121], [0.05, 8.157, 22.121], [-2.282, 9.166, 22.121], [-4.615, 10.176, 22.121], [-6.947, 11.186, 22.121], [-9.28, 12.196, 22.121], [-11.612, 13.205, 22.121], [-13.945, 14.215, 22.121], [-1.262, 11.522, 22.121], [-3.595, 12.532, 22.121], [-5.927, 13.542, 22.121], [-8.26, 14.551, 22.121], [-10.592, 15.561, 22.121], [-12.925, 16.571, 22.121]]}, "run_times": ["search of a film's placings with PET-MAD (128 atoms): 151 s on 16 vCPUs (AMD EPYC).", "r²SCAN+rVV10 relaxation of a slab, 5 runs (56 to 128 atoms): 70 to 800 s each on 16 vCPUs (AMD EPYC).", "r²SCAN+rVV10 levels of a slab (128 atoms): 124 s on 16 vCPUs (AMD EPYC)."]}